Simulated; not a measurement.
{"formula": "ScInF4", "space_group": "C2/c", "property": "point defect", "of": {"defect": "interstitial H"}, "method": {"name": "DD-RSH-CAM supercell at one k-point, with the atoms held where r²SCAN left them after a search in PBEsol, and corrected for its size", "program": "VASP 6.6.1, with our DFT code for the band gap and the permittivities, and pydefect 0.10.1 for the correction", "known_error": "Hydrogen's levels were 0.13 eV from measured ones on average in eight semiconductors, though in wide gaps it came out deep where a shallow state is also seen."}, "notes": ["Charges from +1 to −1 were calculated, in a supercell of 60 atoms whose images lie 10.3 Å apart. There, at one mean-value k-point, away from Γ, VASP relaxed 13 defect structures with PBEsol, and then, with r²SCAN, the best at each charge that the defect held. A relaxation stops, often at its first step in the second functional, once it is predicted to gain under 4 meV more in the first or 8 meV in the second, and that gain is counted. One that runs out of steps may have up to 50 meV left. The size correction (after Kumagai and Oba) uses a static permittivity of 13 to 39 by axis.", "VASP then ran DD-RSH-CAM on four of the defect's structures and on the perfect cell, with the atoms held. Those are the states that were stable in r²SCAN or might become so, and the hybrid hasn't tested any other charge. The valence-band top is the perfect cell's highest level, moved by r²SCAN's step from its k-point to the true top, and the gap of 4.8 eV is DD-RSH-CAM's by our DFT code. DD-RSH-CAM's share of exact exchange falls from 100% at short range to 31% at long range, which is the inverse of the crystal's electronic permittivity, and is half way between at 0.4 Å.", "Only its likeliest places were calculated, so a lower one may have been missed. Only the nearest neighbours are listed, so longer bonds may be left out.", "In our tests on seven alkali halides, DD-RSH-CAM's gap was within 0.45 eV of the measured one in five, and 0.8 and 1.3 eV too wide in the two fluorides. So this gap may be too wide, and levels may lie nearer one edge or both than is given.", "The remaining notes are on the crystal's structure and ground state.", "The gap of a halide in r²SCAN is typically 25 to 35% too narrow, by our tests."], "caution": "Some of these results are doubtful; see the notes after them.", "values": {"host_band_gap_eV": 4.77, "stable_charges": [1, -1], "transition_levels": [{"charges": "+1/-1", "above_valence_band_eV": 2.44, "below_conduction_band_eV": 2.33}]}, "structure": {"cell": {"a": 13.426, "b": 5.235, "c": 5.733, "beta": 106.05}, "sites": [["Sc", "4c", 0.25, 0.25, 0], ["In", "4e", 0, 0.2521, 0.25], ["F", "8f", 0.1078, 0.1024, 0.9403], ["F", "8f", 0.2084, 0.4564, 0.6865]], "relaxed_in": "r²SCAN", "starting_structure": "a calculated one from the Alexandria database"}, "ground_state": {"method": "r²SCAN", "program": "our DFT code", "energy_above_hull_meV_per_atom": 16, "magnetic_order": "none"}, "notes_on_the_results": {"notes": ["As the Fermi level rises through the gap, the defect's charge goes from +1 to −1. (+1/−1) lies 2.44 eV above the valence-band top and 2.33 eV below the conduction-band bottom. It takes more than one electron at once (negative U), and there the charge 0 lies 0.13 eV higher.", "Counting from the valence-band top, the study from r²SCAN's energies, in HSE06's gap of 3.7 eV, has (+1/0) unsettled at 1.19 eV; (0/−1) at 2.14 eV. That puts (0/−1) 1.54 eV below HSE06's conduction-band bottom. That study's energy at a charge of 0 isn't plain r²SCAN's, whose self-interaction tends to spread a carrier. The trapped hole's energy is taken from its orbital, as calculated in the same structure without that carrier.", "At a charge of +1, it has 2 F at 1.11 to 1.18 Å. At a charge of −1, it has 2 In at 1.93 Å.", "At a charge of +1, DD-RSH-CAM leaves a force of 0.9 eV/Å, net of any in the perfect cell, on an atom, so that state might gain up to some tenths of an eV by relaxing. With self-interaction taken out, the study in r²SCAN traps a hole 2.14 eV from the valence-band top, at a charge of 0. Methods can differ by half an eV or more on such a carrier, even on one structure.", "At a charge of −1 at least one starting structure didn't settle, or rearranged the whole cell, and is left out."]}, "run_times": {"this_property": ["Our DFT code, r²SCAN DFPT permittivity and Born charges with their ground state (12 atoms, 75 k-points, further k-points of its own for the field's response): 24 s on 16 vCPUs (AMD EPYC).", "Our DFT code, RPA@r²SCAN dielectric matrix at one q-point with its ground state (12 atoms, 4 k-points, 808 empty bands, 150 eV screening cutoff): 18 s on 16 vCPUs (AMD EPYC).", "Our DFT code, DD-RSH-CAM single point (12 atoms, 48 k-points): 56 s on 16 vCPUs (AMD EPYC).", "Our DFT code, DD-RSH-CAM's screened stand-in single point with band energies (12 atoms, 48 k-points, bands at 2 k-points): 62 s on 16 vCPUs (AMD EPYC).", "Our DFT code, r²SCAN single point (12 atoms, 48 k-points): 6 s on 4 vCPUs (AMD EPYC).", "Our DFT code, HSE06 single point with band energies (12 atoms, 48 k-points, bands at 2 k-points): 67 s on 16 vCPUs (AMD EPYC).", "Our DFT code, r²SCAN single point with band energies (12 atoms, 100 k-points, bands at 4 k-points): 9 s on 4 vCPUs (AMD EPYC).", "Our DFT code, r²SCAN DFPT Γ-point phonons, permittivity and Born charges with their ground state (12 atoms, 75 k-points, further k-points of its own for the field's response): 51 s on 16 vCPUs (AMD EPYC).", "pydefect, finite-size charge corrections, 20 runs: 2 to 3 s each on 4 vCPUs, summing to 55 s.", "Its runs, timed or not, include those on the perfect crystal, and the semilocal search for the defect's structures."]}}